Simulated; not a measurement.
{"formula": "Cs2AmF6", "space_group": "P-3m1", "property": "magnetic ground state among collinear orders", "method": {"name": "r²SCAN", "program": "dft", "known_error": "On compounds of Ce, Yb and the actinides in our tests, it told rightly whether a magnet has a net moment or is an antiferromagnet in 29 of 41, and gave moments to 30 of 43 that have no magnetic order."}, "notes": ["The moments are spins alone, and a site's is that within a sphere whose radius is about 0.4 of its atom's shortest bond.", "The values with spin–orbit coupling rest on a further run, with no atom moved and the spins started along c. All the others leave it out.", "Rough estimates, from structures that learned potentials relaxed, put some other structures of this formula higher, and DFT didn't calculate them.", "Nearly all the compounds of Am from which the hull is built are copies of like elements' compounds, so a missing competing phase is likelier than usual.", "A partly filled 5f shell has several states in r²SCAN, and a calculation can end in one that is up to 0.1 eV per atom above the lowest, with another gap and another ranking of the magnetic orders. In our tests against measurement, r²SCAN bound trivalent americium too weakly, by about 0.8 eV for each Am atom, and tetravalent by 0.4. So it can make americium divalent where it really isn't.", "The moments on americium are the spins alone, without the orbital moment, which opposes the spin and is usually as large or larger. The real moments on americium, and their order, may be quite different, or they may vanish.", "r²SCAN puts the filled 5f levels of americium too high and the empty ones too low, so the real gap may be much wider than r²SCAN's, as it was by 1.5 to 2 eV in our tests of three dioxides."], "caution": "Some of these results are doubtful; see the notes after them.", "values": {"magnetic_order": "ferromagnetic", "kind_of_order_is_decided_in_this_method": false, "net_moment_μB_per_formula_unit": 5.0, "magnetisation_T": 0.31, "site_moments_μB": {"Am": 4.49}, "with_spin_orbit": {"sizes_of_spin_moments_μB": {"Am": 4.3}, "net_spin_moment_μB_per_formula_unit": 4.84}, "without_it_on_the_same_k_points": {"sizes_of_spin_moments_μB": {"Am": 4.49}, "net_spin_moment_μB_per_formula_unit": 5.0}, "list_of_orders_from_another_structure_or_filling": [{"order": "parallel spins", "energy_meV_per_magnetic_atom": 0}, {"order": "spins opposed in all of the Am–Am pairs at 4.89 Å, none at 6.52 Å and none at 6.66 Å", "energy_meV_per_magnetic_atom": 0.0}, {"order": "spins opposed in none of the Am–Am pairs at 4.89 Å, none at 6.52 Å and all at 6.66 Å", "energy_meV_per_magnetic_atom": 0.1}, {"order": "spins opposed in all of the Am–Am pairs at 4.89 Å, none at 6.52 Å and all at 6.66 Å", "energy_meV_per_magnetic_atom": 0.1}]}, "structure": {"cell": {"a": 6.613, "c": 4.894}, "sites": [["Cs", "2d", "1/3", "2/3", 0.2941], ["Am", "1a", 0, 0, 0], ["F", "6i", 0.1602, 0.8398, 0.7713]], "relaxed_in": "r²SCAN", "starting_structure": "a guess, made by putting other elements into another crystal's structure, with its cell estimated from like compounds, by learned potentials and a fit to DFT's volumes"}, "ground_state": {"method": "r²SCAN", "program": "dft", "energy_above_hull_meV_per_atom": 0}, "notes_on_the_results": {"notes": ["By their coarse meshes of k-points, the list's energies can be several meV off.", "The runs in the list of orders had another structure, spin state or filling of the orbitals than the ground state, so their energies don't measure the coupling of its spins.", "The lowest orders that were compared lie within 1 meV per magnetic atom of each other, so in this method the crystal would order only below about 10 K, if at all, unless other pairs of spins couple more strongly.", "The magnetic order is undecided, since the lowest states are too close to rank with confidence. One of them has opposed spins and no net moment, and the values are for another.", "This is the lowest state found from 12 collinear starts. The list's distances and energies, per Am, are from rougher runs with fewer k-points, on one structure close to the final one. With the two compared states relaxed and with the full k-points, the best other state lies within 0.1 meV per Am of it. The list leaves out further states, from +0.1 up.", "Parallel spins gain 325 meV per Am on leaving the crystal's symmetry, under which the electrons share a degenerate level's orbitals equally. That comes from filling some of those orbitals rather than others, together with the distortion, and mostly from the filling if the atoms hardly move.", "Spin–orbit coupling, which the search of orders leaves out, splits an f shell's levels by itself, so the real crystal may gain nothing by distorting.", "A distortion to a lower symmetry strains the crystal by up to 1.4% and shifts atoms by up to 0.06 Å, which is averaged out in the structure that is given. Before that averaging, Am has 6 F (4 at 2.13 and 2 at 2.19 Å)."]}}